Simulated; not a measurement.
{"film": "amorphous In–Zn oxide (In:Zn = 1:3)", "defect": "one added F", "series": "Added F atoms in amorphous In–Zn oxide (In:Zn = 1:3), from site to site", "method": "Plane-wave PAW DFT in our DFT code, at the one k-point (¼, ¼, ¼) and at the film's own fixed lattice. r²SCAN found the structures, with the middle of a smooth cutoff at 330 eV in the searches and then at 540 eV. HSE06, DD-PBE0 and HISS are single points at those structures, at 510 eV. DD-PBE0 has 1/ε∞ = 0.252 of exact exchange, by the film's calculated ε∞, and HISS is a double range-separated hybrid. An even number of electrons was relaxed without spin, and then tested for a lower magnetic state in r²SCAN, but not in the hybrids. \"HSE06, relaxed\" is no single point, but has each structure converged again in HSE06. At each charge DFT relaxed starting structures about the site. Where a first round of those gave a form of the wanted sort, with an even number of electrons, a learned potential proposed more. The lowest form of that sort was taken, which needn't be the lowest in the cell. Where hops were searched, it then settled, step by step, into any lower minimum that it reaches with its charge kept, either over less than 0.2 eV or, if that minimum is no hop away, by a way no higher than its lowest hop. The film wasn't annealed about it. Only the ion F⁻ was searched, between the film's atoms or in the place of an O that it pushes out. The first starts lay within about 3.5 Å of the chosen O, and were followed wherever they relaxed to. A formation energy has the Fermi level at the same method's conduction edge, counts F from ½F₂ at rest, and has Kumagai and Oba's correction for a charge's images. The edges are from a 2×2×2 mesh through Γ. Electrons that spread over more than a quarter of the atoms are the band's, and give no value. Atoms' charges and spins, lengths and harmonic wavenumbers are r²SCAN's, the last with all but the defect's own atoms held. A free energy adds the ideal gases, those atoms' modes and an O₂'s spin states, less the chosen O's three modes for each O of the film that those atoms include or replace, and no other change in the film's vibrations or edges. To see whether the glass itself had relaxed, each of r²SCAN's forms was undone and relaxed, which can miss a gain. A form one hop away wasn't, and may include one. It's the end of a hop that was recorded, and others may end lower. In, Ga and Zn count as bonded to O, F or N within 2.65, 2.35 and 2.5 Å, and to Cl within 0.35 more. Two anions are bonded within 2.1 Å, or 2.3 with Cl. A metal's count of O leaves out an added O₂. Its bond to O is broken or made if it passes that length by 0.15 Å on both sides. Coordinates are in Å from the middle of the defect's anions, or from the O that has most of a lone hole, as are a form's distances to the chosen site and to other forms. The film's change leaves out any atom that is added or taken out, with its bonds.", "film's_making": "The film is modelled by 7 cubic, periodic and stoichiometric cells of 153 atoms, with no surface and no hydrogen of their own. A learned potential cooled each from a melt, at 30 K/ps from 1,900 to 700 K, at no pressure. Most compositions were cooled more slowly, but those like this one then tend to crystallise. 3 more of this film's cells were dropped for beginning to crystallise. r²SCAN relaxed the cells to zero pressure, though a cube keeps a shear stress of about 1 GPa, and aged them: it put a vacancy (neutral, and +2) or a proton at each O, or a hydride beside each metal atom, relaxed, undid that and relaxed again, and kept any form that was over 0.04 eV lower with no O–O or metal–metal bond. A wider search can still find lower ones. A sputtered or ALD film isn't made so, and its structure may differ.", "known_errors": "At 30 sites of ten such defects in three compositions, r²SCAN's search was repeated with up to twice the starts and other random shakes. Of their 55 forms, 51 kept their energy within 0.05 eV. The other four differed by 0.3 to 0.5 eV (20 to 35% of r²SCAN's mean gap), two each way, so a search can miss a lower form. In cells four times as large, relaxed again in r²SCAN at the lower cutoff and with no new search, 55 formation energies moved by 0.13 eV, and 39 levels by 0.12 (root mean squares; both about 9% of that gap). Those of charged added O, of two holes and of two trapped electrons moved by up to 0.5. At the same structures, 16 r²SCAN levels differed in VASP by 0.04 eV, and 47 formation energies by 0.08 (root mean squares; 3 and 6% of that gap).", "lab_check": "No energy or level of this defect in an amorphous film was compared with a measurement, so those and their trends with composition are unchecked. In crystals, the enthalpies of making ZnF₂ and GaF₃ from their metals' oxides and F₂, with O₂ given off, were compared with measured ones, at 298 K and with r²SCAN's harmonic modes. HSE06's were 2.5% off (0.05 eV for each F; a root mean square), within our bar of 0.2 eV, r²SCAN's and DD-PBE0's 3%, and HISS's 6%. HSE06's gap of amorphous InGaZnO₄ is 21% under measured ones, and DD-PBE0's and HISS's are 8 to 9% over.", "cell": {"atoms": "In18 Zn54 O81", "side_Å": 12.42, "film's_density_g/cm³": 6.03}, "site": "cell 7, site 131, an O that was chosen at random, apart from its cell's others", "cell's_gap_eV": {"r²SCAN": 0.84, "HSE06": 1.93, "DD-PBE0": 2.64, "HISS": 2.81, "HSE06, relaxed": 1.99}, "calculated_static_permittivity_in_the_correction": 13.3, "charges": [{"charge": "−1", "starting_structures": "45", "it_is": "a fluoride ion", "its_anions": [{"atom": "F", "its_metals_(and_how_many_O_each_has)": "In at 2.27 Å (5 O), Zn at 2.31 Å (3 O), Zn at 2.34 Å (4 O), In at 2.39 Å (5 O)", "Bader_charge_e": -0.82}], "from_the_chosen_site_Å": 3.1, "film's_change": {"furthest_move": "O by 0.86 Å", "move_over_0.5_Å": "3 O", "bonds_broken": "1 In–O and 1 Zn–O", "bonds_made": "1 In–O and 1 Zn–O"}, "atoms_within_3.5_Å_xyz": "F 0.00 0.00 0.00; In 0.97 -2.05 0.10; Zn 0.27 2.29 -0.03; Zn 0.89 0.24 -2.15; In -0.34 0.09 2.36; O 1.67 1.73 -1.13; O 1.17 -1.30 2.07; O -0.73 2.13 1.64; O -1.94 -1.34 1.57; O -0.64 -2.67 -0.99; O 1.87 -1.44 -1.83; O -2.75 1.24 -0.62; O -1.00 -0.16 -2.92; Zn -3.15 -0.53 0.23; Zn -1.92 1.51 -2.36", "its_own_atoms'_wavenumbers_cm⁻¹": [292, 236, 202], "formation_energy_eV": {"r²SCAN": -2.71, "HSE06": -2.56, "DD-PBE0": -2.88, "HISS": -3.09, "HSE06, relaxed": -2.58}, "of_which_the_images'_correction_in_r²SCAN_eV": 0.09, "to_add_for_a_free_energy_eV": {"against": "1 bar of F₂", "100 °C": 0.31}}], "note_on_the_runs": "A run of rough relaxations has up to four, with the time of all and the steps of the longest.", "run_times": ["rough r²SCAN relaxations of a search, in our DFT code, 13 runs (153 to 154 atoms): 44 to 616 s each on 4 vCPUs (AMD EPYC, Intel Xeon).", "relaxations with a learned potential, and not DFT (154 atoms): 6 s on one shared H100.", "r²SCAN relaxation and single point, in our DFT code (154 atoms): 427 s on 8 vCPUs (Intel Xeon).", "single points in HSE06, DD-PBE0, HISS, with the search for lower states, in our DFT code (154 atoms): 63 s on one H100.", "HSE06 relaxation and single point, in our DFT code (154 atoms): 23 s on one H100.", "r²SCAN force constants by finite differences, in our DFT code, 2 runs (153 to 154 atoms): 171 to 672 s each on 8 vCPUs (AMD EPYC, Intel Xeon).", "the molecule F₂ in each method, with its modes, in our DFT code (2 atoms): 129 s on 8 vCPUs (AMD EPYC).", "rough r²SCAN relaxations of a search, in our DFT code (153 atoms): 7 s on one H200.", "r²SCAN relaxation and single point, in our DFT code (153 atoms): 12 s on one H200.", "single points in HSE06, DD-PBE0, HISS, with the search for lower states, in our DFT code (153 atoms): 45 s on one H200.", "HSE06 relaxation and single point, in our DFT code (153 atoms): 32 s on one H200.", "single points in r²SCAN, HSE06, DD-PBE0, HISS, with the search for lower states, in our DFT code (153 atoms): 113 s on one H200.", "single points in HSE06, with the search for lower states, in our DFT code (153 atoms): 38 s on one H200."]}